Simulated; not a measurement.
{"formula": "CuAlSeS", "space_group": "I2_12_12_1", "property": "Seebeck coefficient against doping and temperature", "of": {"carriers": "electrons"}, "method": {"name": "Boltzmann equation at a constant relaxation time, on HSE06's bands with spin–orbit coupling, as our own script fitted them to its levels and r²SCAN's", "program": "The DFT code and BoltzTraP2 26.3.1"}, "notes": ["BoltzTraP2 interpolated the bands from 244 k-points that symmetry leaves distinct, and misses further points near the edges by about 2 meV.", "Each mass is that of one parabolic band with as many electrons and the same conductivity or Seebeck coefficient.", "The values without an axis are for grains of all orientations side by side.", "While one sign of carrier conducts, the coefficient depends on how the relaxation time changes with energy, and not on its length. The second set of values has scattering in proportion to the density of states, which in doped crystals missed measurements by more, nearly always falling short, and sometimes had the wrong sign.", "Doping only moves the Fermi level in the static crystal's bands, which is crude at 10²¹ per cm³. Phonon drag and polarons are left out, and whether the crystal can be so doped or so heated isn't calculated.", "The remaining notes are on the crystal's structure and ground state.", "r²SCAN puts Cu's and Ag's filled d levels too high, so such a compound's gap is typically 0.6 to 1.1 eV too narrow, and can close."], "caution": "Some of these results are doubtful; see the notes after them.", "structure": {"cell": {"a": 5.447, "b": 5.436, "c": 10.765}, "sites": [["Cu", "4c", 0, 0.25, 0.1395], ["Al", "4c", 0, 0.25, 0.6297], ["Se", "4b", 0.25, 0.4978, 0], ["S", "4a", 0.2614, 0, 0.25]], "relaxed_in": "r²SCAN", "starting_structure": "a calculated one from the Materials Project"}, "values": {"net_doping_per_cm3": [1e+18, 1e+19, 1e+20, 1e+21], "seebeck_coefficient_microvolt_per_K": {"300 K": [-308, -132, -56, null], "600 K": [-411, -225, -107, null], "900 K": [-491, -300, -154, null]}, "seebeck_coefficient_with_scattering_by_density_of_states_microvolt_per_K": {"300 K": [-256, -90, 4, null], "600 K": [-341, -153, -19, null], "900 K": [-397, -204, -51, null]}, "seebeck_coefficient_by_axis_microvolt_per_K": {"a": {"300 K": [-309, -133, -55, null], "600 K": [-412, -225, -104, null], "900 K": [-490, -299, -151, null]}, "b": {"300 K": [-308, -133, -52, null], "600 K": [-410, -223, -102, null], "900 K": [-487, -296, -150, null]}, "c": {"300 K": [-306, -131, -61, null], "600 K": [-412, -227, -113, null], "900 K": [-496, -306, -160, null]}}, "conductivity_over_relaxation_time_1e18_per_ohm_m_s": {"300 K": [0.11, 1.1, 8.6, null], "600 K": [0.1, 1.0, 8.2, null], "900 K": [0.093, 0.91, 7.8, null]}, "conductivity_over_relaxation_time_by_axis_1e18_per_ohm_m_s": {"a": {"300 K": [0.11, 1.1, 8.6, null], "600 K": [0.1, 1.0, 8.2, null], "900 K": [0.092, 0.9, 7.7, null]}, "b": {"300 K": [0.12, 1.1, 8.5, null], "600 K": [0.1, 1.0, 8.0, null], "900 K": [0.092, 0.9, 7.5, null]}, "c": {"300 K": [0.12, 1.1, 8.7, null], "600 K": [0.1, 1.0, 8.5, null], "900 K": [0.094, 0.92, 8.2, null]}}, "fermi_level_above_the_conduction_band_bottom_eV": {"300 K": [-0.02, 0.06, 0.26, null], "600 K": [-0.11, 0.02, 0.23, null], "900 K": [-0.23, -0.04, 0.2, null]}, "conductivity_mass_in_electron_masses": {"300 K": [0.25, 0.26, 0.33, null], "600 K": [0.27, 0.28, 0.34, null], "900 K": [0.3, 0.31, 0.36, null]}, "seebeck_mass_in_electron_masses": {"300 K": [0.23, 0.24, 0.41, null], "600 K": [0.26, 0.28, 0.42, null], "900 K": [0.33, 0.34, 0.46, null]}, "highest_power_factor_over_relaxation_time_1e10_W_per_m_K2_s": {"300 K": 3.0, "600 K": 12, "900 K": 26}, "doping_at_that_power_factor_per_cm3": {"300 K": 2e+20, "600 K": 5e+20, "900 K": 6e+20}, "seebeck_coefficient_at_that_power_factor_microvolt_per_K": {"300 K": -46, "600 K": -60, "900 K": -85}, "with_a_coefficient_of_at_least_100_microvolt_per_K": {"highest_power_factor_over_relaxation_time_1e10_W_per_m_K2_s": {"300 K": 1.9, "600 K": 9.8, "900 K": 24}, "doping_at_that_power_factor_per_cm3": {"300 K": 1e+19, "600 K": 1e+20, "900 K": 4e+20}, "seebeck_coefficient_at_that_power_factor_microvolt_per_K": {"300 K": -130, "600 K": -101, "900 K": -101}}, "gap_of_these_bands_eV": 2.61}, "ground_state": {"method": "r²SCAN", "program": "dft", "energy_above_hull_meV_per_atom": 9, "magnetic_order": "none"}, "notes_on_the_results": {"notes": ["The bands are r²SCAN's, corrected by a fit to HSE06's own levels at 67 k-points. Near the edges the fit misses a point that is left out of it by about 8 meV, on average.", "The bands have a gap of 2.61 eV, against a gap of 1.81 eV in r²SCAN with spin–orbit coupling.", "Within 0.3 eV of their bottom, the conduction bands have minima at Γ (one valley) and at the zone-boundary point k = (0, 0, 1) (one valley, 0.22 eV higher). Here k is in the reciprocal axes of the conventional cell. Near the valence band's top the fit misses one of HSE06's own levels by 38 meV. Valleys with a barrier of under 15 meV between them count as one.", "A null Seebeck coefficient at one doping is where the Fermi level would lie over 0.5 eV beyond the gap, which wasn't calculated.", "The highest power factor is sought among the dopings of 10¹⁷ to 10²¹ per cm³ that give the coefficient the carriers' own sign, and leave the Fermi level within 0.5 eV of the gap. At 600 and 900 K it is still rising at one of those limits. At 300, 600 and 900 K its coefficient is under 100 μV/K in size, so the carriers' own conduction of heat would leave a poor thermoelectric."], "on_the_method": {"known_error": "In our only tests with gaps over 1 eV in r²SCAN, on three oxides and TiCoSb, whose gaps reach 2.2 eV, it fell short of all 14 measured coefficients, typically by a third."}}, "run_times": {"this_property": ["r²SCAN+SOC single point with band energies, 3 runs (8 atoms, 72 k-points): from 18 s (bands at 48 k-points) to 31 s (bands at 145 k-points) on 16 vCPUs (AMD EPYC), summing to 69 s.", "r²SCAN+SOC single point with band energies, 3 runs (8 atoms, 72 k-points): from 24 s (bands at 6 k-points) to 28 s (bands at 8 k-points) on 4 vCPUs (AMD EPYC), summing to 76 s.", "Gaussian-process model of a hybrid's correction to the bands, 4 runs: 2 to 3 s each on 4 vCPUs (AMD EPYC), summing to 9 s.", "HSE06+SOC single point with band energies, 3 runs (8 atoms, 3×3×3 k-mesh, light settings): from 2.1 min (bands at 18 k-points) to 2.7 min (bands at 23 k-points) on 16 vCPUs (AMD EPYC), summing to 7.2 min.", "BoltzTraP2, band interpolation and Boltzmann transport (8 atoms, 16 bands, 244 irreducible k-points): 7 s on 4 vCPUs (AMD EPYC).", "BoltzTraP2, band interpolation and search for valleys (8 atoms, 16 bands, 244 irreducible k-points): 3 s on 4 vCPUs (AMD EPYC).", "Together these used 2.3 vCPU-hours."]}}